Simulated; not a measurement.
{"title": "Hydrogen abstraction by a radical, on hydroxylated anatase TiO₂(001), with 4.7 terminal OH per nm²: first Ti(OiPr)₄ binds at O–H and loses OiPr as iPrOH; and in this step the radical O takes a hydrogen from the grafted group's OiPr", "sort": "hydrogen abstraction by a radical", "process": "Steps of this sort occur in a plasma's half-cycle of atomic layer deposition. These molecules and this surface are one of many combinations that were calculated for comparison, and need not be a working process.", "equation": "O–Ti(OiPr)₃* + O → O–Ti(OiPr)₂(OCMe₂)* + OH", "notation": "A star marks what is bound to the surface. The atoms before a grafted atom count the surface's hydrogens that its ligands have taken, and it may be bonded to more. OiPr is isopropoxo.", "surface": "hydroxylated anatase TiO₂(001), with 4.7 terminal OH per nm², carrying the product of O–H* + Ti(OiPr)₄ → O–Ti(OiPr)₃* + iPrOH. Its Ti atom is bonded to one O and one OH of the face's own", "molecules": ["Ti(OiPr)₄, tetraisopropoxotitanium (TTIP)", "O, oxygen atom"], "series": [{"series": "on several surfaces: first Ti(OiPr)₄ binds at X–H and loses OiPr as iPrOH; and in this step the radical O takes a hydrogen from the grafted group's OiPr", "what_changes": "the surface", "here": "hydroxylated anatase TiO₂(001), with 4.7 terminal OH per nm²"}, {"series": "on hydroxylated anatase TiO₂(001), with 4.7 terminal OH per nm²: first TiL₄ binds at O–H and loses L as HL; and in this step the radical O takes a hydrogen from the grafted group's L", "what_changes": "the ligand L", "here": "OiPr"}], "method": {"slab": "The slab was cut from the bulk crystal, with 4 trilayers, of which the lowest 2 are held. Split water has opened every third row of its Ti–O–Ti bridges, at places that were sought with the learned potential PET-MAD and ranked in r²SCAN+rVV10. Its back has the same ending, which is held too. The cell has r²SCAN+rVV10's own lattice constants. The spacing of the opened rows is this cell's, and the slab leaves out the real clean face's reconstruction. One OH in six gives no hydrogen bond. For this record DFT relaxed all but the 63 held atoms of the slab's 159 (Ti₃₇C₉H₃₂O₈₁), in a periodic cell of 11.33 by 11.33 Å at 90° (1.28 nm²) that is 30 Å high.", "dft": "Plane-wave PAW DFT in our DFT code, with a cutoff of 540 eV (around which the plane waves fade out), a 2×2 mesh of k-points shifted from Γ by 0.5 and 0.5 of a step, Gaussian smearing of 0.01 eV and a dipole correction. Each gas is one molecule in a box, at the same cutoff. Structures were converged on r²SCAN+rVV10's own forces, to 0.03 eV/Å unless a doubt says otherwise, by our optimiser, in which a learned potential only chooses the next point. Each energy is then a single point with a search for lower electronic states, magnetic ones included. The values in HSE06-D3(BJ), rev-vdW-DF2 and RPBE are such single points on r²SCAN+rVV10's structures, and not those methods' own minima or saddles. RPBE has no dispersion term, so can put a state that dispersion binds, as it does a large adsorbed molecule, far too high.", "search": "The radical was set down by rule at the 2 most open sites, and the path was sought in DFT from there. A wider search, with a learned potential, gave no path that DFT followed without other bonds changing. Another path, or another reaction altogether, may exist.", "zero_point_terms": "They are harmonic, from the vibrations of 12 atoms at and around the reacting bonds, with all the others held. Each is for r²SCAN+rVV10's own states, and needn't suit a method whose value is between others.", "warnings": "The optimiser's points go through the program's interface for dynamics, which can warn of a trajectory's energy whenever the search jumps to an unrelated structure. A real change of electronic state at a given structure shows against its single point, and is then listed as a doubt."}, "known_errors": ["This sort of step hasn't been checked against measurements. Where 17 of our saddles' energies from the gas were set against experiments, mostly for small molecules on silicon and metals, r²SCAN+rVV10 was off by 0.38 eV on average (70% of their mean size), and too low in 16. On the same structures the error was 0.30 eV (55%) in rev-vdW-DF2, 0.28 eV (51%) in RPBE.", "On our structures, mostly of non-metals, VASP's single points repeated 133 of r²SCAN+rVV10's barriers to 0.008 eV on average (1% of their mean size), and 159 reaction energies to 0.012 eV (1%). A finer k-mesh moved such values by under 0.01 eV on average (under 1%), and by 0.17 eV at most.", "Energies are electronic ones, extrapolated to no smearing, with no zero-point, thermal or entropy terms and no spin–orbit coupling. They hold for this slab and coverage, and the slab's size wasn't varied for this case."], "doubts": ["Some of these results are doubtful; see the notes after them."], "reacting_bonds": {"where_the_product's_search_began": "from a CH bonded to two C and one O", "bonds_to_form": ["O160–H145"], "bonds_to_break": ["C139–H145"]}, "outcome": "No path for this step was found, so the barrier is unknown. One search ended thus: “What was to leave only moved into another bond.” The product is the lowest that a separate search with the potential found, relaxed by DFT.", "values": [{"quantity": "barrier", "definition": "No path was found.", "eV": null}, {"quantity": "reaction energy"}], "notes": ["HSE06-D3(BJ)'s values are less sure, since the program warned of the surface after the step (gap may close).", "rev-vdW-DF2's values are less sure, since the program warned of the surface after the step (unconfirmed state).", "RPBE's values are less sure, since the program warned of the surface after the step (unconfirmed state)."], "states": {"about": "All of these are r²SCAN+rVV10's, unless a key names another method. An atom's number is its place in the cell, and a bonded neighbour is any atom within about 1.3 times the sum of the covalent radii, which at a saddle can be a mere contact. Stiff vibrations are the harmonic ones above 1300 cm⁻¹, of the atoms around the reacting bonds alone. Atoms' moments are Hirshfeld's. A slab's gap and edges are those of the whole thin slab at its k-points, surface states and underside included, so they aren't the material's own. Those points omit Γ, so they can overstate even the slab's gap, and serve only to compare states. Where a molecule has no bound empty level, its LUMO is a state of its box. The dipole is the whole cell's, and is positive where its positive end is on top.", "in_order": [{"state": "the surface before the step", "is": "a minimum", "lengths_Å": {"C139–H145": 1.1}, "bonded_neighbours_Å": {"C139": "H145 1.10, O141 1.42, C140 1.52, C138 1.52", "H145": "C139 1.10"}, "bader_charges_e": {"C139": 0.58, "H145": 0.0}, "gap_eV": {"r²SCAN+rVV10": 2.17, "HSE06-D3(BJ)": 3.26}, "band_edges_from_the_vacuum_eV": {"r²SCAN+rVV10": {"highest_filled": -6.55, "lowest_empty": -4.39}, "HSE06-D3(BJ)": {"highest_filled": -7.33, "lowest_empty": -4.07}}, "dipole_e_Å": 0.37}, {"state": "the arriving gas", "is": "an atom of O", "bonded_neighbours_Å": {"O160": "none"}, "bader_charges_e": {"O160": 0.0}, "moments_muB": {"molecule": 2.0, "O160": 2.0}}, {"state": "the surface after the step", "is": "a minimum", "bonded_neighbours_Å": {"C139": "O141 1.23, C140 1.48, C138 1.49"}, "bader_charges_e": {"C139": 0.99}, "moments_muB": {"cell": 1.0}, "gap_eV": {"r²SCAN+rVV10": 0.18, "HSE06-D3(BJ)": 0.42}, "band_edges_from_the_vacuum_eV": {"r²SCAN+rVV10": {"highest_filled": -3.31, "lowest_empty": -3.13}, "HSE06-D3(BJ)": {"highest_filled": -3.17, "lowest_empty": -2.75}}, "dipole_e_Å": 1.2}, {"state": "the leaving gas", "is": "a molecule of HO", "lengths_Å": {"O160–H145": 0.97}, "stiff_vibrations_per_cm": [3717], "bonded_neighbours_Å": {"H145": "O160 0.97", "O160": "H145 0.97"}, "bader_charges_e": {"H145": 0.56, "O160": -0.56}, "moments_muB": {"molecule": 1.0, "O160": 0.96}, "homo_lumo_gap_eV": {"r²SCAN+rVV10": 2.34, "HSE06-D3(BJ)": 4.1}}]}, "structures": {"about": "Positions in Å of the reacting groups and the atoms that hold them, with the vacuum along +z. The slab is periodic in its plane, so two bonded atoms may be printed a cell apart. The minima and saddles are r²SCAN+rVV10's.", "the surface before the step": "C138 12.22 0.03 19.44; C139 13.24 1.06 18.98; C140 14.57 0.93 19.70; O141 12.74 2.37 19.16; H145 13.41 0.92 17.90", "the surface after the step": "C138 14.97 1.43 19.87; C139 13.60 1.55 19.29; C140 12.97 0.33 18.74; O141 13.04 2.65 19.31"}, "notes_on_the_results": {"doubts": ["The program warned of the electronic state or energy of the surface after the step (unconfirmed state)."]}, "run_times": ["search for the lowest product with the learned potential PET-MAD and D3(BJ), 2 runs (160 to 171 atoms): 931 to 944 s each on 16 vCPUs (AMD EPYC).", "first guesses at the step's saddles with the learned potential PET-MAD and D3(BJ) (171 atoms): 1,009 s on 16 vCPUs (AMD EPYC).", "relaxations with a learned potential, and not DFT (159 atoms): 52 s on one shared H100.", "checks of the proposed structures with the learned potential PET-MAD and D3(BJ) (171 atoms): 138 s on 8 vCPUs (AMD EPYC).", "r²SCAN+rVV10 relaxation in our DFT code, with the learned potential PET-MAD choosing the steps, 10 runs (126 to 159 atoms): 88 to 3,343 s each on 16 vCPUs (AMD EPYC, Intel Xeon).", "r²SCAN+rVV10 single point in our DFT code, with a search for lower electronic states, 10 runs (126 to 159 atoms): 220 to 3,290 s each on 16 vCPUs (AMD EPYC, AMD EPYC 9755, Intel Xeon Platinum 8259CL, Intel Xeon Platinum 8488C).", "r²SCAN+rVV10 relaxation of a molecule in our DFT code, with the learned potential PET-MAD choosing the steps (45 atoms): 53 s on 16 vCPUs (AMD EPYC).", "r²SCAN+rVV10 single point of a molecule in our DFT code, with a search for lower electronic states (45 atoms): 74 s on 16 vCPUs (AMD EPYC).", "r²SCAN+rVV10 relaxation of a molecule in our DFT code, with the learned potential PET-MAD choosing the steps, 2 runs (1 to 2 atoms): 26 to 37 s each on 8 vCPUs (AMD EPYC, Intel Xeon).", "r²SCAN+rVV10 single point of a molecule in our DFT code, with a search for lower electronic states, 2 runs (1 to 2 atoms): 25 to 28 s each on 8 vCPUs (AMD EPYC, Intel Xeon).", "r²SCAN+rVV10 search for saddles and their ends in our DFT code, with the learned potential PET-MAD choosing the steps (160 atoms): 52,653 s on 16 vCPUs (AMD EPYC).", "rev-vdW-DF2 single point of a molecule in our DFT code, with a search for lower electronic states, 2 runs (1 to 2 atoms): 19 to 21 s each on 8 vCPUs (AMD EPYC).", "RPBE single point of a molecule in our DFT code, with a search for lower electronic states, 2 runs (1 to 2 atoms): 10 to 12 s each on 8 vCPUs (AMD EPYC).", "HSE06-D3(BJ) single point of a molecule in our DFT code, with a search for lower electronic states, 2 runs (1 to 2 atoms): 10 to 14 s each on 8 vCPUs (AMD EPYC).", "rev-vdW-DF2 single point in our DFT code, with a search for lower electronic states, 2 runs (158 to 159 atoms): 239 to 2,118 s each on 16 vCPUs (AMD EPYC, Intel Xeon).", "RPBE single point in our DFT code, with a search for lower electronic states, 2 runs (158 to 159 atoms): 201 to 864 s each on 16 vCPUs (AMD EPYC, Intel Xeon).", "HSE06-D3(BJ) single point in our DFT code, with a search for lower electronic states (159 atoms): 34 s on one H200.", "HSE06-D3(BJ) single point in our DFT code, with a search for lower electronic states (158 atoms): 33 s on one H100.", "r²SCAN+rVV10 force constants by finite differences in our DFT code, 2 runs (158 to 159 atoms): 2,353 to 5,424 s each on 16 vCPUs (Intel Xeon).", "r²SCAN+rVV10 force constants by finite differences in our DFT code, 2 runs (1 to 2 atoms): 32 to 58 s each on 8 vCPUs (AMD EPYC).", "search for the step's paths with the learned potential PET-MAD and D3(BJ) (160 atoms): 3,772 s on 16 vCPUs (Intel Xeon)."]}